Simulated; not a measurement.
{"property": "XPS core-level shifts at a defect", "host": "zinc-blende GaAs", "formula": "GaAs", "space_group": "F-43m", "defect": "As on a site of Ga next to O on a site of As", "symbol": "As_Ga–O_As(+1)", "charge": 1, "series": ["Core-level shifts of O in zinc-blende GaAs", "Core-level shifts of the host's atoms around a guest on a site of As next to As on a site of Ga in zinc-blende GaAs"], "method": "Every value is calculated by DFT, and not measured, in the plane-wave PAW program VASP 6.6.1. The cell has 216 sites, on a lattice from r²SCAN in our DFT code, with one mean-value k-point, a cutoff of 410 eV, a finer grid for the density than usual and the PAW files As_GW, Ga_GW and O. The Ga that gets a hole has Ga_d_GW instead, whose d shell is in the valence, both with the hole and without, but not in the relaxation or the table of atoms. The start is the lowest state of this charge in an earlier search of many sites, shapes and spins, in r²SCAN and HSE06. Its relaxation is in the meta-GGA r²SCAN, as a closed shell. That state's bonds, charges and core levels are used to choose at most three atoms, within 5.5 Å of the defect. On that structure, r²SCAN, the screened hybrid HSE06 and the GGA PBEsol give each one's binding energy as the difference of two total energies (ΔSCF), without and with a whole core hole. Its electron leaves the cell, the valence electrons relax, and the atoms and the other core electrons are held. The hole has no spin, and there is no spin–orbit coupling. Such an energy holds a constant of the PAW file, so only its shift is given, from a reference in the same supercell. Our own code aligns each cell with the perfect one by its far atoms' core levels, and takes out the potential of a charged defect's images, as Kumagai and Oba's point charges (Phys. Rev. B 89, 195205) in the crystal's calculated static permittivity. Bader charges are from critic2, with the smooth valence density summed in the whole density's basins, so they can differ from all-electron ones. The warm-ups start from neutral atoms' density, which in a charged cell draws a harmless warning from VASP's mixer (BRMIX).", "definitions": "A positive shift is to a higher binding energy. It's that between two peaks of one sample, with one Fermi level, in the limit of few defects. A defect that moves the Fermi level also moves all the peaks together, which isn't counted. A charged defect's own potential is counted, with no screening by free carriers or by a nearby defect of the other sign. The initial-state part is from the Kohn–Sham core level in the ground state, and the screening part is the rest, which is negative where the electrons screen the hole better than at the reference. The final state is the one that an SCF with a closed shell reached, and there are no satellites, widths or intensities. Few atoms lie beside a dilute defect, so a shift doesn't show that its peak could be seen. A small v is a vacancy.", "lab_check": "This method missed its lab check, whose mark was a mean miss of 25%. On 36 shifts of a host's atom with one or two known bonds changed, r²SCAN's mean miss was 0.63 eV, or 56% of the measured shifts' mean size (59% in HSE06 and 52% in PBEsol). Of the 34 that were measured at 0.3 eV or more, it gave 33 the right sign and 1 almost no shift, but it gave the smaller shift of Si–H in silicon the wrong sign. All are lines of O, C, Si, Ge or As, so no metal's line was checked, and none was measured at a lone defect in a bulk crystal. They are of the same bond at a surface, at an interface or in a film, where its strain, screening and charge differ. Our shift was too large in 13 of the 14 where our defect was charged (mostly O–H), and too small in 15 of the 22 where it was neutral. On 6 shifts between two forms of a guest, mostly in heavily doped or implanted samples, r²SCAN's mean miss was 2.55 eV (89%), with every sign right. Most of that miss is from two shifts in SiO₂ between forms of opposite charge, which it made about 2.5 times too large.", "known_error": "In our tests in r²SCAN, a cell about twice as large moved 35 shifts at 16 charged defects by a mean 0.02 eV (1.5% of their mean size) and at most 0.08, and 12 shifts at 6 neutral ones by a mean 0.04 eV (6%) and at most 0.15, at a deep defect in silicon. A cutoff of 600 eV with harder PAW files for the light elements moved 20 shifts by a mean 0.01 eV (0.7%). Like atoms' core levels in the perfect cells differ by up to 0.04 eV, and mostly by under 0.01, so a shift of under 0.1 eV means little. Searching 61 defects again, with three times the random moves, found a lower state at 7 of their 183 stable charges (4%).", "notes": ["With one k-point, atoms that should be alike beside a deep defect in silicon can differ in their places and shifts, and the most shifted of them is the one given. This host's narrow gap probably gives it the same error.", "This PAW file for As freezes the shallow 3d shell that holds the hole, which can put its shifts off, above all beside O or F. "], "lines": [{"line": "O 1s", "atom": "O2", "which": "the defect's own O", "neighbours_in_r²SCAN": "3 Ga at 1.99 to 2.00 Å", "Bader_charge_in_r²SCAN_e": -1.16, "against": "the line of O_As(+1) in the same crystal", "note": "With the hole in the reference the far atoms feel only part of the charge that they do of a hole in the perfect crystal (73% in PBEsol). So some charge may have fallen towards that hole, or another final state may lie close by, and this shift is less sure.", "shift_eV": {"r²SCAN": -0.17, "HSE06": -0.17, "PBEsol": -0.12}, "agreement_between_methods": "The three methods agree on the sign. They span 0.05 eV, or 33% of their mean size.", "parts_in_r²SCAN_eV": {"initial_state": -0.25, "screening": 0.08}, "alignment_and_images_included_in_r²SCAN_eV": 0.0, "reference_sites_in_r²SCAN": [{"neighbours": "3 Ga at 2.02 Å", "Bader_charge_e": -1.17}]}, {"line": "As 3d", "atom": "As1", "which": "part of the defect itself, on no site of As's own or sharing one", "neighbours_in_r²SCAN": "3 As at 2.48 Å and 1 O at 3.11 Å", "Bader_charge_in_r²SCAN_e": 0.1, "against": "the line of As in the perfect crystal", "note": "With the hole the far atoms feel only part of the charge that they do of a hole in the perfect crystal (72% in PBEsol). So some charge may have fallen towards that hole, or another final state may lie close by, and this shift is less sure.", "shift_eV": {"r²SCAN": 1.27, "HSE06": 1.29, "PBEsol": 1.13}, "agreement_between_methods": "The three methods agree on the sign. They span 0.16 eV, or 13% of their mean size.", "parts_in_r²SCAN_eV": {"initial_state": 1.33, "screening": -0.06}, "alignment_and_images_included_in_r²SCAN_eV": 0.13, "reference_sites_in_r²SCAN": [{"neighbours": "4 Ga at 2.45 Å", "Bader_charge_e": -0.67}]}, {"line": "Ga 2p", "atom": "Ga5", "which": "the Ga whose bonds the defect changes most, or one of several such, which is on or near a site of its own, 2.0 Å from the nearest part of the defect", "neighbours_in_r²SCAN": "1 O at 2.00 Å and 3 As at 2.44 to 2.51 Å", "Bader_charge_in_r²SCAN_e": 0.92, "against": "the line of Ga in the perfect crystal", "shift_eV": {"r²SCAN": 0.57, "HSE06": 0.6, "PBEsol": 0.5}, "agreement_between_methods": "The three methods agree on the sign. They span 0.10 eV, or 18% of their mean size.", "parts_in_r²SCAN_eV": {"initial_state": 0.38, "screening": 0.19}, "alignment_and_images_included_in_r²SCAN_eV": 0.13, "reference_sites_in_r²SCAN": [{"neighbours": "4 As at 2.45 Å", "Bader_charge_e": 0.67}]}], "structure_in_r²SCAN": {"shape": "One As lies on a 4-fold site of Ga, with 3 As at 2.48 Å and 1 O at 3.11 Å. One O lies 0.74 Å from a 4-fold site of As, with 3 Ga at 1.99 to 2.00 Å. Those two atoms are 3.11 Å apart.", "largest_force_eV_per_Å": 0.03, "triplet_above_the_closed_shell_at_this_structure_and_k_point_eV": 1.45, "references": {"O_As(+1)": "One O lies 0.49 Å from a 4-fold site of As, with 3 Ga at 2.02 Å."}, "primitive_cell_Å": ["2.8340 -2.8341 0.0000", "-2.8340 0.0000 -2.8340", "2.8340 2.8341 0.0000"], "supercell_matrix": [[3, 6, 3], [3, 0, 3], [3, 0, -3]], "nearest_image_Å": 17}, "run_times": ["r²SCAN relaxation in VASP, with core levels and a triplet's single point, 2 runs (216 atoms): 2,084 to 3,541 s each on 16 vCPUs (AMD EPYC).", "r²SCAN relaxation of the perfect cell in VASP, with core levels (216 atoms): 655 s on 16 vCPUs (AMD EPYC).", "r²SCAN single point in VASP, and its Bader charges in critic2, 3 runs (216 atoms): 820 to 1,370 s each on 16 vCPUs (AMD EPYC, Intel Xeon).", "r²SCAN single points without a core hole and with each, in VASP, from a semilocal warm-up, 5 runs (216 atoms): 730 to 2,746 s each on 16 vCPUs (AMD EPYC, Intel Xeon).", "HSE06 single point without a core hole, in VASP, from a semilocal warm-up, 5 runs (216 atoms): 1,531 to 3,657 s each on 16 vCPUs (AMD EPYC, Intel Xeon).", "HSE06 single point with a core hole, in VASP, from a semilocal warm-up, 6 runs (216 atoms): 1,613 to 3,317 s each on 16 vCPUs (AMD EPYC, Intel Xeon).", "PBEsol single points without a core hole and with each, in VASP, from a semilocal warm-up, 5 runs (216 atoms): 490 to 1,144 s each on 16 vCPUs (AMD EPYC).", "PBEsol single point without a core hole, in VASP, from a semilocal warm-up (216 atoms): 140 s on 16 vCPUs (Intel Xeon)."]}